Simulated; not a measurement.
{"formula": "C4H4AgN3O2", "space_group": "Pca2_1", "property": "spin–orbit splittings at the band edges", "method": {"name": "r²SCAN with spin–orbit coupling", "program": "dft", "known_error": "In our tests on 11 semiconductors with no atom heavier than tellurium, r²SCAN's split-off energies were typically 5% under the measured ones (in Carrier and Wei, arXiv:cond-mat/0403409), while its gaps are usually too narrow, and its spin splittings have had only one test against measurement (Sakano et al., arXiv:1205.3005)."}, "notes": ["The bands, and so the gap, were made self-consistent with spin–orbit coupling, with no atom moved.", "Coordinates of k are in the reciprocal axes of the conventional cell.", "The remaining notes are on the crystal's structure and ground state.", "r²SCAN+rVV10 puts Cu's and Ag's filled d levels too high, so such a compound's gap is typically 0.6 to 1.1 eV too narrow, and can close."], "structure": {"cell": {"a": 6.898, "b": 6.392, "c": 12.78}, "sites": [["Ag", "4a", 0.1329, 0.0856, 0], ["C", "4a", 0.1117, 0.5801, 0.0016], ["C", "4a", 0.1126, 0.8417, 0.3128], ["C", "4a", 0.2267, 0.4791, 0.1472], ["C", "4a", 0.2286, 0.8323, 0.7281], ["O", "4a", 0.0007, 0.6901, 0.3208], ["O", "4a", 0.1138, 0.0047, 0.3685], ["N", "4a", 0.1492, 0.7543, 0.0532], ["N", "4a", 0.1572, 0.4063, 0.0569], ["N", "4a", 0.2248, 0.6873, 0.1454], ["H", "4a", 0.0495, 0.5758, 0.9243], ["H", "4a", 0.0926, 0.7856, 0.7652], ["H", "4a", 0.2068, 0.9857, 0.6925], ["H", "4a", 0.2167, 0.39, 0.7125]], "relaxed_in": "r²SCAN+rVV10", "starting_structure": "a measured one from the Crystallography Open Database"}, "values": {"r²SCAN_gap_without_the_coupling_eV": 3.89, "r²SCAN_gap_with_the_coupling_eV": 3.83, "valence_top_at": "near k = (0, 0.33, 0)", "conduction_bottom_at": "Γ", "valence_spin_splitting_meV": 62, "valence_spin_splitting_coefficient_α_eV_Å": 0.22, "conduction_spin_splitting_meV": 0, "conduction_spin_splitting_coefficient_α_eV_Å": "under 0.05"}, "ground_state": {"method": "r²SCAN+rVV10", "program": "dft", "energy_above_hull_meV_per_atom": 250, "magnetic_order": "none"}, "notes_on_the_results": {"notes": ["Without the coupling, neither edge is a threefold level that lies clear of the other bands, so no split-off energy is given.", "Spins at the valence edge: the next level's spin isn't opposed to the edge's. The edge and the nearest level with an opposed spin lie 62 meV apart. The edge lies 0.164 Å⁻¹ from the zone-boundary point k = (0, 0.5, 0), where time reversal makes them meet, and 19 meV higher than the band there. Near that point they part by 2αk, with a linear coefficient α of 0.22 eV Å along [0 1 0] and next to nothing across it. The spins keep mostly to one axis, along [1 0 0]. Their component along it makes up 99% of their squared length, with each direction of k weighted by its splitting squared. Rashba's pattern makes up 58% of the spins' squared length, with the same weights.", "Spins at the conduction edge: the band's two branches lie within 1 meV of each other. Near Γ they have no splitting that is linear in k, or one with a coefficient under 0.05 eV Å.", "The remaining notes are on the crystal's structure and ground state.", "Its volume ends 7% smaller and its cell's a ends 7% shorter than in the measured structure from which it began."]}, "run_times": {"this_property": ["r²SCAN single point (56 atoms, 18 k-points): 28 s on 4 vCPUs (AMD EPYC).", "r²SCAN single point (56 atoms, 64 k-points): 19 s on 16 vCPUs (AMD EPYC).", "r²SCAN single point with band energies, 3 runs (56 atoms, 18 k-points): from 14 s (bands at 7 k-points) to 26 s (bands at 48 k-points) on 16 vCPUs (AMD EPYC), summing to 58 s.", "r²SCAN+SOC single point with band energies (56 atoms, 18 k-points, with a search for the band edges over many further k-points): 2.6 min on 16 vCPUs (AMD EPYC).", "Together these used 64 vCPU-minutes."]}}